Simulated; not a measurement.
{"material": "amorphous SiO₂/largely crystalline HfO₂ with an oxide layer of 75% Ho and 25% Ge", "family": "dipole layers between amorphous silica and largely crystalline hafnia", "design": {"dopant": "Ho", "codopant": "Ge", "share": 25}, "added_cations_1e14_per_cm2": {"Ge": 1.81, "Ho": 5.44}, "method": "Learned potentials made this structure. NEP89 quenched the two films, and PET-MAD relaxed them, and then, with every mass set to 25 u, melted the middle of the stack at 5000 K, held it at 3200 K for 4.5 ps, cooled it to 1400 K in 9 ps and then to 100 K, and relaxed it. r²SCAN in our DFT code at 500 eV (PAW, Γ point, dipole correction) then relaxed it for up to 12 steps, towards 0.12 eV/Å. Atoms tagged 0 stayed where the potentials put them, and those tagged 2 moved as one body. The undoped stacks' and crystalline oxides' values were calculated beforehand in our DFT code, with the same PAW files. A threshold shift is the vacuum step of a blank, which is the same stack with a layer of HfO₂, less this stack's. The learned potential is poor for open 4f shells, so it melted Y in place of Ho, and only the DFT relaxation tells the two apart. There Ho is trivalent, with its 4f electrons held in the core, so their levels are left out of the gap.", "check_against_measurements": "This method missed its check: for six elements, differences between mean shifts were 0.32 V off, where 0.25 was allowed and predicting no change gives 0.44. That supports a large change's direction, and not its size. The other quantities are unchecked. No measured shift was compared for Ge. No measured shift was compared for Ho.", "limits": "There is no silicon channel, gate metal or fixed charge, and the layer was put at the interface by hand. The potentials have no explicit long-range electrostatics. PET-MAD's energies favour large dipoles more than r²SCAN's do, so it probably exaggerates differences between layers. The slab's free faces can set its gap. The melt's height is fixed by an assumed volume for each oxide, which the added thickness mostly repeats.", "note": "This is one small glass. Its step scatters from glass to glass by 0.6 to 1.2 V, depending on the layer, so only the mean of many is a prediction. A state's shares are as our DFT code divides it among the atoms, and another division would give other shares.", "caution": "Some of these results are doubtful; see the notes after them.", "zero_of_the_shifts": "The blank only adds HfO₂ to HfO₂, which should shift nothing, yet its vacuum step lies 0.26 ± 0.05 V from that of the stack with no layer, for an unknown cause. So the zero of these shifts is unsure by about that much, and those from the blank were mostly more negative than the measured ones.", "threshold_shift_of_all_cells_V": {"mean": -0.332, "standard_error": 0.077, "cells": 127, "mean_from_the_stack_with_no_layer": -0.067}, "r2SCAN": {"vacuum_step_hafnia_less_silica_eV": -0.783, "slab_gap_eV": 4.225, "highest_filled_state_shares": {"O": 0.96, "Si": 0.0, "Hf": 0.04, "Ho": 0.0, "Ge": 0.0}, "lowest_empty_state_shares": {"O": 0.48, "Si": 0.02, "Hf": 0.39, "Ho": 0.05, "Ge": 0.06}, "threshold_shift_V": -0.805, "largest_force_left_eV_per_angstrom": 0.078, "dopants": {"Ge": {"effective_coordination_number": 3.98, "oxygen_bond_angstrom": 1.757, "share_of_its_oxygens_on_Si": 0.25, "share_of_its_oxygens_on_Hf": 0.75}, "Ho": {"effective_coordination_number": 5.49, "oxygen_bond_angstrom": 2.267, "share_of_its_oxygens_on_Si": 0.41, "share_of_its_oxygens_on_Hf": 0.66}}, "Si_O_Si_bridges": 44, "oxygens_on_one_Si": 9, "O_O_bonds": 0}, "structure_from_the_learned_potentials": {"cell_angstrom": [10.5, 10.5, 29.0], "elements": "O Si O O Si O O O O O O O Si Si O O Si Si O O Si O O O O O O Si Si O Si Si O Si Si Si O Si O O O Si Si O O O O O Si Si O O Si Si O O O O O O Si O O O O Si O O O O Si O O O O Hf O O Hf O O O O O O O Hf O O O O O O Hf O O O O Hf O O O Hf Hf O O Hf Hf O O O O O O O O Hf O Hf O Hf Hf O Hf O Hf O Hf O Hf Hf O Hf O O Hf O Hf Hf O O Hf O Hf O Ho Ho Ho O Ge O Ge O O O O O O Ho O O O Ho Ho O", "tags": "111010100010011100000100100111111011000101011111000100100001010010110010122222112211112221212122112212111122211111121222122221212111212122211211111111111111111111111", "positions_angstrom": [[0.083, 6.785, 11.291], [1.445, 8.869, 14.06], [10.408, 1.769, 10.83], [10.174, 3.996, 5.252], [5.196, 10.406, 11.076], [6.128, 1.006, 5.73], [5.58, 1.223, 10.215], [4.032, 7.667, 8.353], [0.287, 7.834, 7.568], [8.171, 8.088, 7.918], [5.146, 0.351, 14.718], [9.475, 1.37, 5.643], [5.433, 10.312, 6.624], [3.117, 4.498, 9.55], [9.822, 8.591, 9.888], [9.254, 10.071, 11.696], [9.619, 8.668, 8.318], [2.504, 10.096, 6.886], [2.319, 4.42, 5.631], [2.261, 8.677, 6.084], [0.765, 8.012, 6.024], [6.884, 7.216, 9.926], [1.303, 0.606, 6.513], [10.314, 9.224, 5.413], [0.424, 9.554, 15.114], [5.412, 8.695, 6.307], [7.575, 3.194, 5.554], [1.719, 6.681, 10.96], [3.844, 0.641, 13.821], [4.513, 4.914, 10.33], [6.85, 7.839, 11.403], [8.92, 1.074, 11.168], [10.161, 4.142, 9.873], [4.936, 7.294, 7.049], [5.56, 5.136, 11.588], [0.711, 3.176, 10.785], [6.409, 2.52, 7.856], [6.594, 1.3, 8.918], [6.242, 6.45, 7.496], [2.228, 3.203, 10.147], [8.523, 5.543, 8.476], [9.862, 8.517, 11.538], [10.264, 0.127, 6.297], [8.038, 1.188, 9.726], [0.575, 3.959, 12.192], [2.642, 10.06, 14.148], [6.422, 9.404, 11.611], [5.868, 6.776, 12.23], [9.132, 2.937, 5.961], [0.816, 5.0, 5.884], [6.099, 10.469, 8.107], [2.152, 8.112, 10.344], [6.217, 2.586, 6.231], [9.75, 4.507, 8.35], [2.498, 6.228, 12.257], [9.269, 3.171, 7.565], [0.504, 5.069, 7.482], [4.152, 6.164, 6.173], [0.719, 6.55, 5.32], [4.374, 9.342, 10.244], [3.755, 4.588, 6.403], [2.04, 5.689, 9.709], [2.544, 9.824, 8.478], [3.454, 4.271, 7.967], [2.036, 7.495, 14.751], [7.463, 6.754, 8.489], [4.333, 0.482, 12.294], [8.149, 1.774, 12.421], [3.888, 0.28, 6.483], [4.923, 3.544, 5.905], [3.25, 8.682, 9.343], [9.679, 10.195, 7.76], [5.004, 2.736, 18.071], [2.69, 2.439, 21.728], [10.465, 2.431, 21.922], [4.095, 7.681, 22.218], [2.723, 0.682, 23.679], [7.974, 0.683, 23.679], [0.924, 3.871, 17.643], [3.956, 7.528, 20.082], [10.458, 5.928, 21.927], [7.968, 4.182, 23.694], [0.201, 8.615, 17.692], [4.586, 5.788, 17.689], [7.912, 9.469, 17.712], [1.853, 0.004, 19.087], [9.342, 4.178, 22.218], [2.719, 4.18, 23.688], [0.284, 0.676, 23.738], [7.618, 9.639, 14.959], [2.682, 5.925, 21.731], [2.023, 6.001, 17.663], [7.932, 5.926, 21.732], [7.53, 9.478, 19.652], [7.941, 2.442, 21.732], [10.465, 9.426, 21.919], [5.765, 3.057, 15.019], [3.098, 8.436, 17.463], [1.432, 2.43, 23.31], [7.971, 7.679, 23.683], [5.684, 9.146, 18.893], [5.53, 7.686, 23.748], [3.623, 6.876, 16.295], [8.734, 1.712, 18.158], [1.925, 2.15, 17.126], [9.11, 8.144, 20.008], [4.095, 4.182, 22.218], [6.683, 2.434, 23.315], [5.211, 9.43, 21.926], [7.06, 5.391, 15.84], [7.38, 3.487, 18.762], [3.877, 0.333, 17.519], [9.4, 0.347, 19.919], [4.648, 4.194, 20.182], [10.137, 2.934, 18.747], [0.28, 7.679, 23.743], [9.191, 9.302, 16.195], [5.534, 0.682, 23.74], [9.346, 7.677, 22.215], [5.528, 4.182, 23.747], [6.021, 2.605, 19.86], [4.1, 0.684, 22.214], [2.719, 7.679, 23.685], [6.678, 5.931, 23.318], [5.216, 2.434, 21.925], [6.612, 3.609, 16.826], [5.208, 5.934, 21.932], [3.725, 9.355, 19.216], [2.689, 9.429, 21.73], [3.524, 5.658, 19.333], [0.29, 9.355, 19.75], [8.872, 7.361, 15.803], [1.431, 9.426, 23.31], [2.397, 3.871, 19.03], [7.941, 9.429, 21.731], [3.24, 1.986, 18.669], [0.277, 4.178, 23.744], [9.352, 0.678, 22.213], [6.681, 9.431, 23.312], [4.277, 0.86, 20.086], [7.114, 1.471, 16.63], [1.427, 5.926, 23.314], [1.225, 7.504, 19.774], [9.173, 5.289, 15.891], [3.414, 4.972, 15.027], [5.822, 10.005, 16.753], [1.37, 5.338, 13.852], [7.157, 1.278, 14.324], [9.437, 5.514, 13.898], [0.617, 6.953, 18.228], [7.068, 0.96, 19.414], [4.31, 3.664, 14.282], [9.961, 0.591, 17.01], [0.577, 4.482, 15.742], [9.97, 5.693, 17.856], [5.244, 7.891, 15.693], [8.61, 3.411, 16.474], [7.064, 4.711, 11.279], [6.995, 7.288, 14.649], [4.888, 4.306, 12.783], [0.616, 8.7, 12.677], [8.371, 7.673, 12.072], [1.7, 10.456, 16.787], [9.093, 5.152, 11.819], [3.319, 2.198, 14.031]]}, "structure_after_r2SCAN": {"cell_angstrom": [10.5, 10.5, 29.0], "elements": "O Si O O Si O O O O O O O Si Si O O Si Si O O Si O O O O O O Si Si O Si Si O Si Si Si O Si O O O Si Si O O O O O Si Si O O Si Si O O O O O O Si O O O O Si O O O O Si O O O O Hf O O Hf O O O O O O O Hf O O O O O O Hf O O O O Hf O O O Hf Hf O O Hf Hf O O O O O O O O Hf O Hf O Hf Hf O Hf O Hf O Hf O Hf Hf O Hf O O Hf O Hf Hf O O Hf O Hf O Ho Ho Ho O Ge O Ge O O O O O O Ho O O O Ho Ho O", "tags": "111010100010011100000100100111111011000101011111000100100001010010110010122222112211112221212122112212111122211111121222122221212111212122211211111111111111111111111", "positions_angstrom": [[0.034, 6.77, 11.264], [1.335, 8.916, 13.981], [10.398, 1.762, 10.831], [10.174, 3.996, 5.252], [5.141, 10.416, 11.045], [6.128, 1.006, 5.73], [5.562, 1.231, 10.2], [4.032, 7.667, 8.353], [0.287, 7.834, 7.568], [8.171, 8.088, 7.918], [5.015, 0.429, 14.584], [9.475, 1.37, 5.643], [5.433, 10.312, 6.624], [3.076, 4.529, 9.535], [9.831, 8.602, 9.876], [9.178, 10.085, 11.661], [9.619, 8.668, 8.318], [2.504, 10.096, 6.886], [2.319, 4.42, 5.631], [2.261, 8.677, 6.084], [0.765, 8.012, 6.024], [6.861, 7.246, 9.906], [1.303, 0.606, 6.513], [10.314, 9.224, 5.413], [0.262, 9.57, 14.989], [5.412, 8.695, 6.307], [7.575, 3.194, 5.554], [1.668, 6.68, 10.924], [3.698, 0.693, 13.712], [4.468, 4.998, 10.28], [6.809, 7.885, 11.376], [8.891, 1.1, 11.161], [10.139, 4.13, 9.867], [4.936, 7.294, 7.049], [5.497, 5.193, 11.549], [0.686, 3.176, 10.793], [6.409, 2.52, 7.856], [6.594, 1.3, 8.918], [6.242, 6.45, 7.496], [2.204, 3.235, 10.157], [8.523, 5.543, 8.476], [9.797, 8.539, 11.51], [10.264, 0.127, 6.297], [8.034, 1.208, 9.708], [0.499, 3.967, 12.185], [2.509, 10.116, 14.092], [6.375, 9.444, 11.617], [5.812, 6.831, 12.201], [9.132, 2.937, 5.961], [0.816, 5.0, 5.884], [6.099, 10.469, 8.107], [2.139, 8.113, 10.338], [6.217, 2.586, 6.231], [9.75, 4.507, 8.35], [2.446, 6.194, 12.207], [9.269, 3.171, 7.565], [0.504, 5.069, 7.482], [4.152, 6.164, 6.173], [0.719, 6.55, 5.32], [4.396, 9.309, 10.205], [3.755, 4.588, 6.403], [1.982, 5.708, 9.652], [2.544, 9.824, 8.478], [3.454, 4.271, 7.967], [1.895, 7.526, 14.646], [7.463, 6.754, 8.489], [4.167, 0.474, 12.184], [8.108, 1.82, 12.385], [3.888, 0.28, 6.483], [4.923, 3.544, 5.905], [3.238, 8.671, 9.336], [9.679, 10.195, 7.76], [4.812, 2.784, 17.896], [2.429, 2.467, 21.542], [10.203, 2.459, 21.737], [3.833, 7.708, 22.032], [2.461, 0.71, 23.493], [7.713, 0.71, 23.493], [0.697, 3.897, 17.518], [3.721, 7.57, 19.903], [10.197, 5.955, 21.741], [7.707, 4.209, 23.508], [-0.014, 8.646, 17.532], [4.392, 5.841, 17.543], [7.706, 9.546, 17.547], [1.62, 0.028, 18.912], [9.08, 4.206, 22.032], [2.457, 4.207, 23.503], [0.022, 0.704, 23.552], [7.426, 9.706, 14.823], [2.42, 5.953, 21.545], [1.826, 6.082, 17.522], [7.67, 5.953, 21.547], [7.275, 9.484, 19.471], [7.68, 2.469, 21.547], [10.203, 9.453, 21.733], [5.595, 3.093, 14.901], [2.859, 8.516, 17.291], [1.17, 2.458, 23.124], [7.71, 7.706, 23.498], [5.443, 9.175, 18.69], [5.268, 7.713, 23.562], [3.432, 6.955, 16.17], [8.516, 1.715, 18.006], [1.707, 2.193, 16.981], [8.869, 8.174, 19.817], [3.833, 4.21, 22.032], [6.422, 2.461, 23.129], [4.949, 9.458, 21.74], [6.857, 5.458, 15.682], [7.182, 3.506, 18.628], [3.666, 0.393, 17.341], [9.152, 0.379, 19.752], [4.412, 4.204, 20.002], [9.909, 2.947, 18.599], [0.018, 7.707, 23.557], [9.002, 9.342, 16.042], [5.273, 0.71, 23.555], [9.085, 7.704, 22.029], [5.266, 4.209, 23.561], [5.82, 2.623, 19.71], [3.839, 0.711, 22.028], [2.458, 7.706, 23.5], [6.417, 5.958, 23.132], [4.954, 2.462, 21.739], [6.419, 3.679, 16.7], [4.946, 5.961, 21.746], [3.494, 9.396, 19.046], [2.427, 9.457, 21.544], [3.314, 5.693, 19.172], [0.049, 9.397, 19.582], [8.661, 7.407, 15.655], [1.169, 9.454, 23.124], [2.171, 3.929, 18.874], [7.679, 9.457, 21.545], [3.051, 2.048, 18.492], [0.015, 4.205, 23.558], [9.09, 0.706, 22.027], [6.42, 9.458, 23.126], [4.036, 0.89, 19.907], [6.919, 1.521, 16.498], [1.166, 5.953, 23.128], [0.984, 7.557, 19.647], [8.985, 5.344, 15.755], [3.228, 5.002, 14.916], [5.624, 10.08, 16.606], [1.215, 5.387, 13.779], [7.02, 1.342, 14.251], [9.331, 5.553, 13.781], [0.403, 6.995, 18.096], [6.815, 0.967, 19.245], [4.142, 3.71, 14.172], [9.768, 0.629, 16.848], [0.39, 4.542, 15.633], [9.76, 5.728, 17.729], [5.058, 7.982, 15.597], [8.402, 3.466, 16.319], [6.997, 4.759, 11.251], [6.778, 7.354, 14.555], [4.791, 4.365, 12.714], [0.577, 8.734, 12.574], [8.327, 7.7, 12.025], [1.496, 10.512, 16.65], [9.036, 5.162, 11.742], [3.164, 2.246, 13.875]]}, "notes_on_the_results": {"known_limit": "Where our DFT code holds a lanthanide's 4f shell in the core, it uses pslibrary's PAW files with an added f projector. That projector was set by agreement with VASP, so a repeat in VASP isn't wholly independent. "}, "run_times": ["melt and quench of 2 cells with the learned potential PET-MAD, 64 runs (165 atoms): 2,125 to 6,753 s each on 4 vCPUs (AMD EPYC, Intel Xeon).", "r²SCAN relaxation in our DFT code, 128 runs (165 atoms): 125 to 867 s each on 16 vCPUs (AMD EPYC, Intel Xeon).", "HSE06 single point in our DFT code, 4 runs (165 atoms): 452 to 1,089 s each on 16 vCPUs (AMD EPYC, Intel Xeon)."]}